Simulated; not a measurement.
{"formula": "Y2ZnTe", "space_group": "Cmcm", "property": "plasma frequency and Fermi velocity", "method": {"name": "r²SCAN+rVV10", "program": "The DFT code and BoltzTraP2 26.3.1", "known_error": "In our tests on 28 metals, its plasma frequencies missed the measured ones by 13% in the median and were mostly too high, most of all in the magnets Fe and FeSn, at 1.7 and 2.6 times the measured."}, "notes": ["BoltzTraP2 interpolated the bands from 1224 irreducible k-points. The sums over the Fermi surface are at 300 K, without spin–orbit coupling. The plasma frequency is Drude's, unscreened. All electrons are taken to have one mean free path λ, which isn't calculated. Correlations that make electrons heavier are left out.", "These are the figures of the magnetic order that is given, and can change much with that order."], "caution": "The crystal's structure or ground state is in some doubt; see the notes after the results.", "structure": {"cell": {"a": 4.184, "b": 23.555, "c": 4.263}, "sites": [["Y", "4c", 0, 0.063, 0.25], ["Y", "4c", 0, 0.3337, 0.25], ["Zn", "4c", 0, 0.4626, 0.25], ["Te", "4c", 0, 0.1955, 0.25]], "relaxed_in": "r²SCAN+rVV10", "starting_structure": "a calculated one from the Alexandria database"}, "values": {"plasma_frequency_eV": 2.82, "rms_fermi_velocity_1e5_m_per_s": 3.57, "resistivity_times_mean_free_path_1e-16_ohm_m2": 23.3, "lowest_plasma_frequency_eV": 1.79, "highest_plasma_frequency_eV": 3.32, "resistivity_times_mean_free_path_along_best_axis_1e-16_ohm_m2": 17.0, "resistivity_times_mean_free_path_along_worst_axis_1e-16_ohm_m2": 49.8, "spin_polarisation_of_current_percent": 12}, "ground_state": {"method": "r²SCAN+rVV10", "program": "dft", "energy_above_hull_meV_per_atom": 22, "magnetic_order": "ferromagnetic", "kind_of_order_is_decided_in_this_method": false}, "notes_on_the_results": {"notes": ["The plasma frequency is 3.32 eV along a, 3.11 along c and 1.79 along b, with a root mean square of 2.82.", "The resistivity times λ is 17.0 × 10⁻¹⁶ Ω m² along a, 20.0 along c and 49.8 along b, with a harmonic mean of 23.3.", "The mean plasma frequency is 2.11 eV for the majority spin and 1.87 eV for the minority spin, which add in squares. In these sums the two spins have 0.36 and 0.26 states per eV and atom, with root-mean-square velocities of 3.51 and 3.66 × 10⁵ m/s. With one relaxation time, the current's spin polarisation is 12%, in favour of the majority spin.", "The remaining notes are on the crystal's structure and ground state.", "The magnetic order is undecided, since the lowest states are too close to rank with confidence. DFT often gives a metal weak moments that the real one lacks, so this one's may not be real."]}, "run_times": {"this_property": ["r²SCAN+rVV10 single point with band energies, 6 runs (8 atoms, 480 k-points, spin-polarised): from 29 s (bands at 85 k-points) to 47 s (bands at 612 k-points) on 16 vCPUs, summing to 3.8 min.", "BoltzTraP2, band interpolation and Boltzmann transport, 3 runs (8 atoms): from 4 s (13 bands, 85 irreducible k-points) to 13 s (14 bands, 1,224 irreducible k-points) on 4 vCPUs (AMD EPYC), summing to 21 s.", "Together these used 62 vCPU-minutes."]}}